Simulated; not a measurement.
{"formula": "SrLaIr", "space_group": "P2_1/m", "property": "Mössbauer parameters", "of": {"nucleus": "193Ir"}, "method": {"name": "r²SCAN", "program": "dft", "known_error": "These runs use's own PAW data, which differ from the ground state's."}, "notes": ["Spin–orbit coupling is left out, which can move the gradients at and beside Ir. In our tests it moved some heavy elements' by next to nothing, and Bi's in Bi₂Se₃ by over half."], "values": {"sites": {"Ir": {"isomer_shift_mm_per_s": 2.94, "quadrupole_splitting_mm_per_s": -0.66, "Vzz_1e21_V_per_m2": -4.24, "asymmetry": 0.29, "Vzz_axis": "at 73° to its shortest bond (to La)"}}}, "structure": {"cell": {"a": 5.554, "b": 4.667, "c": 7.674, "beta": 104.18}, "sites": [["Sr", "2e", 0.252, 0.25, 0.4286], ["La", "2e", 0.2351, 0.25, 0.9399], ["Ir", "2e", 0.6985, 0.25, 0.8147]], "relaxed_in": "r²SCAN", "starting_structure": "a calculated one from the Alexandria database"}, "ground_state": {"method": "r²SCAN", "program": "dft", "energy_above_hull_meV_per_atom": null, "magnetic_order": "none"}, "notes_on_the_results": {"notes": ["The parameters are for atoms at rest. Velocities are for the γ ray of 73 keV. The splitting has the sign of eQVzz, for the ground level's tabulated quadrupole moment Q of +751 mb (Stone, IAEA, INDC(NDS)-0833, 2021).", "By Löwdin's projections in the DFT code, Ir's d orbitals hold 8.23 electrons, and dxy + dx²−y² − (dxz + dyz)/2 − dz² is −0.02, with z along the axis of Vzz. These counts move charge from anions to cations, so they compare only between sites with like neighbours, and to about 0.03 electron. A positive imbalance makes Vzz more positive, but uneven p orbitals, which aren't counted, often outweigh it.", "The isomer shift is against Ir metal, from the density at the nucleus by a straight line that is fitted to the measured shifts of 7 sites. So few sites make the known error itself unsure, and five of them are complex ions, which we calculated in salts of our own choice.", "The remaining notes are on the crystal's structure and ground state.", "We don't give the energy above the hull, which is in doubt."]}, "run_times": {"this_property": ["r²SCAN single point with electric field gradients (6 atoms, 2,080 k-points): 2.7 min on 4 vCPUs (Intel Xeon).", "r²SCAN single point with electric field gradients on a coarser k-mesh as a check (6 atoms, 960 k-points): 1.7 min on 4 vCPUs (Intel Xeon).", "r²SCAN single point (6 atoms, 486 k-points): 37 s on 4 vCPUs (AMD EPYC).", "Together these used 20 vCPU-minutes."]}}